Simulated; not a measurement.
{"formula": "Sr6Au2O", "space_group": "P2_1/c", "property": "relaxed structure and formation energy", "method": {"name": "r²SCAN", "program": "dft", "known_error": "On alloys and other crystals with few anions or none in our tests, it missed measured formation enthalpies by 0.05 eV per atom and volumes by 1.5% on average. Its competing phases and elements may have used any of our builds. Put on one zero, their energies agreed within 0.13 meV per atom in nine of ten, but about one magnetic run in fifty ended in another state."}, "notes": ["A learned potential took the relaxation's first steps, and DFT finished it. No distortion of lower symmetry was looked for, except any that an order of spins or orbitals brings, so the crystal may be unstable against one.", "The values with spin–orbit coupling rest on a further run, with no atom moved. All the others leave it out.", "The hull is built from a list of measured and predicted phases of these elements, in the same method. Most of those were relaxed by a learned potential and then loosely by DFT, which in a few left the potential's cell as it was.", "In our tests the cohesive energies of 22 transition metals missed by 0.4 eV per atom on average, and a compound carries its elements' errors in proportion.", "The states at the Fermi level are averaged over about 0.1 eV.", "A label such as Sr1 counts that element's sites, in the structure's order.", "The formation energy is relative to fcc Sr (ferromagnetic in r²SCAN, unlike the real metal; the moments lower that metal by about 8 meV per Sr atom), fcc Au and O₂ molecules.", "Our list of phases has no other structure of this formula, so none was compared."], "values": {"formation_energy_eV_per_atom": -1.01, "energy_above_hull_meV_per_atom": 50, "cohesive_energy_eV_per_atom": 3.28, "band_gap_eV": 0.0, "states_at_fermi_level_per_eV_per_atom": 0.64, "unenhanced_sommerfeld_coefficient_mJ_per_K2_per_mol_of_atoms": 1.5, "density_g_per_cm3": 5.2, "volume_Å3_per_atom": 33.19, "magnetic_order": "none", "formation_energy_with_spin_orbit_eV_per_atom": -1.017, "band_gap_with_spin_orbit_eV": 0.0, "states_at_fermi_level_with_spin_orbit_per_eV_per_atom": 0.62, "dimensions_of_bonding": 3, "is_polar": false, "nearest_neighbours_Å": {"Sr–O": 2.56, "Sr–Au": 3.13}, "neighbours": {"Sr1": "1 O at 2.56 Å and 2 Au at 3.13 and 3.20 Å", "Sr2": "1 O at 2.77 Å and 3 Au (1 at 3.27, 1 at 3.32 and 1 at 3.70 Å)", "Sr3": "1 O at 2.64 Å and 3 Au (1 at 3.17, 1 at 3.28 and 1 at 3.51 Å)", "Au": "8 Sr at 3.13 to 3.70 Å", "O": "6 Sr (2 at 2.56, 2 at 2.64 and 2 at 2.77 Å) [OSr₆ octahedron]"}, "shortest_distances_of_other_pairs_Å": {"Sr–Sr": 3.67}, "lowest_mixture_of_other_formulas": [{"formula": "Sr5Au2", "space_group": "C2/c", "share_of_atoms": 0.778, "formation_energy_eV_per_atom": -0.513, "structure_is_by_analogy": true}, {"formula": "SrO", "space_group": "Fm-3m", "share_of_atoms": 0.222, "formation_energy_eV_per_atom": -2.976, "structure_is_from": "the Materials Project"}], "energy_above_that_mixture_meV_per_atom": 50}, "structure": {"cell": {"a": 7.201, "b": 8.069, "c": 12.313, "beta": 123.38}, "sites": [["Sr", "4e", 0.1099, 0.0337, 0.2347], ["Sr", "4e", 0.2198, 0.6992, 0.0625], ["Sr", "4e", 0.359, 0.1647, 0.0567], ["Au", "4e", 0.2955, 0.1081, 0.7555], ["O", "2a", 0, 0, 0]], "relaxed_in": "r²SCAN", "before_relaxation": {"source": "a calculated one from the Alexandria database", "space_group": "P2_1/c", "cell": {"a": 7.215, "b": 8.12, "c": 12.414, "beta": 123.36}, "sites": [["Sr", "4e", 0.1114, 0.0326, 0.2352], ["Sr", "4e", 0.2188, 0.6978, 0.0612], ["Sr", "4e", 0.3616, 0.166, 0.0565], ["Au", "4e", 0.2959, 0.108, 0.7543], ["O", "2a", 0, 0, 0]]}}, "notes_on_the_results": {"notes": ["The relaxed crystal is itself among the listed phases, one from Alexandria.", "No moments survive from a start with parallel spins."]}, "run_times": {"relaxation_and_ground_state": ["The learned potential PET-MAD, first guess at the structure, which DFT may not use (18 atoms): 15 s on 4 vCPUs (AMD EPYC).", "r²SCAN single point, 4 runs (18 atoms): from 10 s (60 k-points, light settings) to 42 s (144 k-points) on 16 vCPUs, summing to 81 s.", "r²SCAN relaxation (18 atoms, 72 k-points, 4 steps): 65 s on 16 vCPUs (Intel Xeon).", "r²SCAN single point with band energies (18 atoms, 80 k-points, bands at 144 k-points): 78 s on 16 vCPUs (Intel Xeon).", "r²SCAN single point with density of states (18 atoms, 36 k-points, 288-point k-mesh for the density of states): 30 s on 16 vCPUs (Intel Xeon).", "r²SCAN+SOC single point with density of states (18 atoms, 36 k-points, 288-point k-mesh for the density of states): 2.1 min on 16 vCPUs (Intel Xeon).", "Together these used 1.7 vCPU-hours."]}}